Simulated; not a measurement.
{"formula": "Nb4NiInC2", "space_group": "P-6m2", "property": "optical response and colour of a metal", "method": {"name": "r²SCAN", "program": "dft", "known_error": "In our tests on 21 metals, its reflectance near 633 nm missed the measured one by 4 percentage points in the median, but by 19 to 28 in copper, TiN and AuAl₂, and in an earlier test by 38 in VN."}, "notes": ["The spectrum is that of independent particles, without local fields or spin–orbit coupling. The free electrons' damping isn't calculated, but taken as 0.1 eV. The transitions between bands are smeared by 0.1 eV, and their lifetimes, which would smooth peaks and dips, are left out.", "A reflectance is a flat surface's at normal incidence, and the colour is that of its mirror reflection in daylight. They and ε are means over polarisations. The film is free-standing and has that mean ε, and the sunlight is AM1.5G. The sphere is far smaller than the wavelength, and a value for a range is a mean over photon energy. The dip is the lowest clear local minimum from 390 to 750 nm, and its place is only rough.", "The lowest plasmon is taken as the first energy at which ε₁ rises through zero with an ε₂ under 2, or under 5 if that zero is sharp. The strongest peak of energy loss can lie far higher. Over 8 eV ε₁ often grazes zero, so the plasmon can be many eV wide, and another zero could have counted. Its energy hasn't been tested against measurement."], "structure": {"cell": {"a": 3.141, "c": 13.633}, "sites": [["Nb", "2g", 0, 0, 0.3217], ["Nb", "2h", "1/3", "2/3", 0.1415], ["Ni", "1a", 0, 0, 0], ["In", "1d", "1/3", "2/3", 0.5], ["C", "2i", "2/3", "1/3", 0.2313]], "relaxed_in": "r²SCAN", "starting_structure": "a calculated one from the Open Quantum Materials Database"}, "values": {"unscreened_plasma_energy_of_free_electrons_eV": 3.25, "least_unscreened_plasma_energy_over_polarisations_eV": 2.34, "polarisation_of_plasmon_and_onset": "across c", "lowest_plasmon_eV": 17.69, "interband_onset_eV": null, "reflectance_percent": {"450 nm": 52, "550 nm": 50, "633 nm": 53, "650 nm": 53}, "permittivity_at_633_nm": {"ε1": 5.0, "ε2": 23}, "dip_in_reflectance": {"wavelength_nm": 550, "reflectance_percent": 50}, "interband_ε2": {"0.5 eV": 36, "0.75 eV": 39, "1 eV": 40, "1.25 eV": 32, "1.5 eV": 32, "2 eV": 23, "3 eV": 21, "5 eV": 13}, "colour_CIELAB": {"L*": 77, "a*": 2, "b*": -1, "C*": 2}, "sunlight_absorbed_by_an_opaque_piece_percent": 44, "daylight_through_a_10_nm_film_percent": 21, "width_of_hyperbolic_range_eV": 0.0, "absorption_of_a_small_sphere_in_water_um2_per_um3": {"400 to 700 nm": 11, "700 to 1350 nm": 3.9}, "mean_interband_ε2_from_800_to_2500_nm": 37}, "ground_state": {"method": "r²SCAN", "program": "dft", "energy_above_hull_meV_per_atom": 92, "magnetic_order": "none"}, "notes_on_the_results": {"notes": ["The free electrons' plasma energy is 3.25 eV (3.6 across c and 2.3 along c). The plasmon is given for light polarised across c, where the crystal conducts best. That polarisation's ε₁ first rises through zero at 0.45 eV, but with an ε₂ of 45 that is too damped to count as a plasmon. The lowest zero that is sharp, or has little loss, is the plasmon at 17.69 eV.", "Up to 8 eV, the mean ε₂ of the transitions between bands has local peaks of 43 at 0.7 eV and 14 at 5.1 eV. For light polarised across c, the ε₂ of the transitions between bands is already over 1 at 0.3 eV, the lowest energy that is looked at, so no onset is given. A clear window, in which it stays under 1 just above the plasmon, is looked for only where the plasmon lies under 5 eV.", "At 633 nm, depending on the polarisation, it reflects 55% across c and 49% along c, a contrast of 5 points by the unrounded values.", "The absorption of a small sphere of it in water has no strong, clear peak between 0.5 and 5 eV, but rises to 37 μm² per μm³ by 5 eV. The sphere's plasmon needs ε₁ near −3.5 and a small ε₂.", "From 3.93 eV to 4.64 eV, ε₁ is negative for one polarisation and positive for another, and that is the widest of several such stretches. But to count as hyperbolic it has to be larger in size than ε₂ in both, and no such range is 0.05 eV wide. Within that stretch it comes nearest at 4.40 eV, where ε is −2.5 + 12i across c and 2.9 + 12i along c."]}, "run_times": {"this_property": ["r²SCAN single point with independent-particle optics (8 atoms, 784 k-points, 109 bands, k·p interpolation between the k-points): 3.9 min on 4 vCPUs (Intel Xeon)."]}}